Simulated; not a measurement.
{"property": "core-level binding energies and their shifts (XPS)", "surface": "bare Rh(111)", "species": "WOCl4 (tetrachlorooxotungsten), after a reaction on the surface. It is split into Cl2OW (bonded to the surface's Rh) and 2 × Cl (bonded to the surface's Rh). Within the adsorbate 2 W–Cl bonds opened.", "structure_from": "r²SCAN+rVV10 in our DFT code relaxed it, after a search with a learned potential. That search was for the whole adsorbate and met this product on the way, so other products may lie lower, and the barrier to it wasn't calculated. In that functional it lies at -4.55 eV from the clean slab and the free adsorbate.", "series": ["Core levels of the products of the adsorption of compounds of W on bare Rh(111), changing the ligands", "Core levels of the products of the adsorption of WOCl4 on the close-packed faces of bare metals, changing the metal"], "slab": "The slab was cut from the bulk crystal, with 4 atomic layers. The lowest 2 are held at the bulk's places. Here its cell has 64 Rh, W, O and 4 Cl in all, on 0.99 nm², which makes 1.01 of the added species per nm².", "definition": "A binding energy is the energy that takes one electron out of that atom's core shell, with the other electrons relaxed and the nuclei held, as in the main line of an X-ray photoelectron spectrum (XPS). It counts from the Fermi level. For a shift from a gas, the clean face's work function is added. A shift is this line less the other, so that a positive one is a higher binding energy. Its initial-state part is the change in the depth of the shell's Kohn–Sham level without a hole, and its final-state part is the rest, which is negative where the hole is better screened. Satellites, multiplets and vibrations are left out.", "method": "Plane-wave PAW DFT in VASP 6.6.1, in r²SCAN, RPBE and PBEsol, all on that one structure, with a cutoff of 450 eV, real-space projectors, Gaussian smearing of 0.15 eV, a Γ-centred 3×3 mesh, and the Coulomb kernel cut off across the vacuum. The PAW files are Rh, W_sv_GW, O and Cl_GW. Each energy is the difference of two self-consistent total energies, with and without the hole (ΔSCF). The hole is spherical and has no spin, and the rest of the core is frozen. The runs have no spin. The electron goes to the Fermi level. Our own classical correction, for a charge and its mirror image with the calculated dipole, takes out the repulsion of the hole's periodic images. Charges are Bader's, from critic2, and count the hole's own. They're only a rough guide to a shift, since a hole makes its atom's basin swell, and the border between two atoms of one element moves easily. So a species' gain of Bader electrons overstates what the hole draws from the slab, most of all where its atom is bonded to the surface. A bond here is a distance within about 0.4 Å of the sum of two covalent radii.", "scale": "The calculation gives only differences, so each functional is made to match one measured line of each element, which no shift depends on: W 4f7/2 at 31.4 eV from the Fermi level in tungsten (as given by the X-Ray Data Booklet); Cl 2p3/2 at 207.39 eV in HCl gas (as given by Beach, 1985); O 1s at 539.9 eV in H2O gas (as given by Ozaki et al., 2016); Rh 3d5/2 at 307.2 eV from the Fermi level in rhodium (as given by the X-Ray Data Booklet).", "known_errors": "Our lab check was on faces of metals, clean and with atoms or small molecules. r²SCAN missed 19 measured shifts of the substrate's own top atoms by 0.07 eV on average, or 20% of their mean size (RPBE by 0.06 eV and PBEsol by 0.06 eV), and by 0.1 at most, and had the right sign in 15 of the 15 of 0.2 eV or more. It missed 34 binding energies by 0.20 eV on average, or 0.05% (RPBE by 0.26 eV and PBEsol by 0.27 eV), and by 0.7 at most. In a change of those from one species or surface to another it missed by 0.29 eV, or 23% of the changes' mean size. That met our own marks. It had no case like this one, with such a species on this sort of substrate, so these values' errors may be larger. A transition metal's own line in a compound is less sure: r²SCAN missed 6 measured shifts of Ti, Cr, Fe and Co between gases by 0.45 eV on average, or 18% (HSE06 by 0.30 eV). The scale of W is set in a metallic crystal, and carries over to other materials less well. On such scales r²SCAN's binding energies of gases were off from measurements by -0.1 to +0.1 eV for Sn, -1.2 to -0.3 eV for Ti, -1.1 to -0.3 eV for Cr, +0.3 to +0.4 eV for Fe and +0.2 to +0.9 eV for Co (at most 0.3%), and no other element was tested. A distance between such a line and another element's has that error too, and shifts between like compounds should be surer. On the molecules by which we chose the PAW files, r²SCAN's shifts differed on average from those of all-electron PySCF, whose whole core relaxes, by 0.07 eV for W (1%; 4 molecules; 0.03 eV in the final-state part alone), 0.09 eV for Cl (3%; 7 molecules; 0.03 eV in the final-state part alone) and 0.03 eV for O (2%; 8 molecules; 0.05 eV in the final-state part alone). No all-electron calculation has tested the frozen core of Rh. In tests on Al, Cu or Ru, a line moved by 0.02 eV on average and 0.07 at most with the holes twice as far apart, at the same coverage (6 holes, in PBEsol); by 0.01 eV on average and 0.02 at most with a finer k-mesh (6 holes, in PBEsol); by 0.04 eV on average and 0.14 at most with a cutoff of 600 eV and exact projectors (6 holes, in r²SCAN). At the top of a tall species the holes' distance moved one by 0.11 eV. No thicker slab of a metal was tested. No shift of a surface species from a free molecule was checked against measurements, and such a one also has the error of the face's vacuum level. The lines are for this coverage, and include the field of the species in the other cells. In three PBEsol tests outside metals, a quarter of the coverage moved a line by 0.14 to 0.37 eV, or 14 to 27% of the species' change to the vacuum level. A line also depends on its structure: bonds 0.02 Å shorter moved one molecule's Hf 4f by 0.22 eV.", "substrate": {"about": "Its own lines are of a hole in a supercell of 64 atoms of the bulk crystal, at the slab's calculated lattice. The scales' crystals have lattices of their own, so even a pure metal's line can differ a little from the one that sets its scale.", "binding_energy_eV": {"Rh 3d5/2": {"r²SCAN": 307.22, "RPBE": 307.22, "PBEsol": 307.22}}, "clean_face's_work_function_eV": {"r²SCAN": 5.14, "RPBE": 4.97, "PBEsol": 5.29}, "work_function_with_the_species_in_r²SCAN_eV": 5.13}, "lines": [{"line": "W 4f7/2", "atom": "W1", "which_is": "W in Cl2OW, bonded to O and 2 Cl, and to 2 Rh of the surface", "atoms_like_it_with_itself": 1, "bond_lengths_ang": {"O": [1.74], "Cl": [2.27, 2.35], "surface Rh": [2.33, 2.59]}, "height_over_the_clean_face's_outermost_heavy_atom_ang": 2.1, "binding_energy_eV": {"r²SCAN": 32.87, "RPBE": 32.74, "PBEsol": 32.71}, "shifts": [{"from": "free WOCl4's W bonded to O and 4 Cl", "eV": {"r²SCAN": -4.88, "RPBE": -4.71, "PBEsol": -4.41}, "initial-state_part_in_r²SCAN_eV": -1.7, "final-state_part_in_r²SCAN_eV": -3.18}], "in_r²SCAN": {"bader_charge_without_and_with_the_hole_e": [1.93, 1.5], "species'_gain_of_bader_electrons_with_the_hole": 1.22, "correction_for_the_hole's_images_already_included_eV": 0.0}}, {"line": "Cl 2p3/2", "atom": "Cl2", "which_is": "Cl, bonded to 3 Rh of the surface", "atoms_like_it_with_itself": 2, "bond_lengths_ang": {"surface Rh": [2.38, 2.42, 2.47]}, "height_over_the_clean_face's_outermost_heavy_atom_ang": 1.9, "binding_energy_eV": {"r²SCAN": 198.56, "RPBE": 198.65, "PBEsol": 198.71}, "shifts": [{"from": "free WOCl4's Cl bonded to W", "eV": {"r²SCAN": -2.31, "RPBE": -2.28, "PBEsol": -2.02}, "initial-state_part_in_r²SCAN_eV": 0.56, "final-state_part_in_r²SCAN_eV": -2.87}], "in_r²SCAN": {"bader_charge_without_and_with_the_hole_e": [-0.38, 0.01], "species'_gain_of_bader_electrons_with_the_hole": 0.68, "correction_for_the_hole's_images_already_included_eV": 0.0}}, {"line": "O 1s", "atom": "O3", "which_is": "O in Cl2OW, bonded to W, and to Rh of the surface", "atoms_like_it_with_itself": 1, "bond_lengths_ang": {"W": [1.74], "surface Rh": [2.2]}, "height_over_the_clean_face's_outermost_heavy_atom_ang": 2.2, "binding_energy_eV": {"r²SCAN": 530.3, "RPBE": 530.33, "PBEsol": 530.51}, "shifts": [{"from": "free WOCl4's O bonded to W", "eV": {"r²SCAN": -3.42, "RPBE": -3.37, "PBEsol": -3.08}, "initial-state_part_in_r²SCAN_eV": -0.76, "final-state_part_in_r²SCAN_eV": -2.66}], "in_r²SCAN": {"bader_charge_without_and_with_the_hole_e": [-0.87, -0.62], "species'_gain_of_bader_electrons_with_the_hole": 0.89, "correction_for_the_hole's_images_already_included_eV": 0.0}}, {"line": "Cl 2p3/2", "atom": "Cl4", "which_is": "Cl in Cl2OW, bonded to W, and to Rh of the surface", "atoms_like_it_with_itself": 1, "bond_lengths_ang": {"W": [2.35], "surface Rh": [2.49]}, "height_over_the_clean_face's_outermost_heavy_atom_ang": 2.6, "binding_energy_eV": {"r²SCAN": 198.82, "RPBE": 198.85, "PBEsol": 198.86}, "shifts": [{"from": "free WOCl4's Cl bonded to W", "eV": {"r²SCAN": -2.05, "RPBE": -2.08, "PBEsol": -1.87}, "initial-state_part_in_r²SCAN_eV": 0.62, "final-state_part_in_r²SCAN_eV": -2.67}], "in_r²SCAN": {"bader_charge_without_and_with_the_hole_e": [-0.47, -0.01], "species'_gain_of_bader_electrons_with_the_hole": 0.74, "correction_for_the_hole's_images_already_included_eV": -0.01}}, {"line": "Cl 2p3/2", "atom": "Cl5", "which_is": "Cl in Cl2OW, bonded to W", "atoms_like_it_with_itself": 1, "bond_lengths_ang": {"W": [2.27]}, "height_over_the_clean_face's_outermost_heavy_atom_ang": 3.8, "binding_energy_eV": {"r²SCAN": 198.67, "RPBE": 198.72, "PBEsol": 198.69}, "shifts": [{"from": "free WOCl4's Cl bonded to W", "eV": {"r²SCAN": -2.2, "RPBE": -2.21, "PBEsol": -2.03}, "initial-state_part_in_r²SCAN_eV": -0.1, "final-state_part_in_r²SCAN_eV": -2.1}], "in_r²SCAN": {"bader_charge_without_and_with_the_hole_e": [-0.51, 0.04], "species'_gain_of_bader_electrons_with_the_hole": 0.83, "correction_for_the_hole's_images_already_included_eV": -0.07}}, {"line": "Rh 3d5/2", "atom": "Rh6", "which_is": "surface Rh bonded to 9 Rh, and to Cl and W of the species", "atoms_like_it_with_itself": 1, "bond_lengths_ang": {"Rh": "2.62 to 2.79", "species Cl": [2.49], "species W": [2.59]}, "height_over_the_clean_face's_outermost_heavy_atom_ang": 0.1, "binding_energy_eV": {"r²SCAN": 307.12, "RPBE": 307.1, "PBEsol": 307.09}, "shifts": [{"from": "the substrate's own line", "eV": {"r²SCAN": -0.1, "RPBE": -0.12, "PBEsol": -0.12}, "initial-state_part_in_r²SCAN_eV": -0.23, "final-state_part_in_r²SCAN_eV": 0.13}], "in_r²SCAN": {"bader_charge_without_and_with_the_hole_e": [-0.06, -0.16], "correction_for_the_hole's_images_already_included_eV": 0.0}}, {"line": "Rh 3d5/2", "atom": "Rh7", "which_is": "surface Rh bonded to 9 Rh, and to O of the species", "atoms_like_it_with_itself": 1, "bond_lengths_ang": {"Rh": "2.66 to 2.77", "species O": [2.2]}, "height_over_the_clean_face's_outermost_heavy_atom_ang": 0.1, "binding_energy_eV": {"r²SCAN": 306.91, "RPBE": 306.9, "PBEsol": 306.9}, "shifts": [{"from": "the substrate's own line", "eV": {"r²SCAN": -0.31, "RPBE": -0.32, "PBEsol": -0.32}, "initial-state_part_in_r²SCAN_eV": -0.36, "final-state_part_in_r²SCAN_eV": 0.05}], "in_r²SCAN": {"bader_charge_without_and_with_the_hole_e": [0.1, -0.03], "correction_for_the_hole's_images_already_included_eV": 0.0}}, {"line": "Rh 3d5/2", "atom": "Rh8", "which_is": "surface Rh bonded to 9 Rh, and to Cl of the species", "atoms_like_it_with_itself": 6, "bond_lengths_ang": {"Rh": "2.61 to 2.76", "species Cl": [2.42]}, "height_over_the_clean_face's_outermost_heavy_atom_ang": 0.0, "binding_energy_eV": {"r²SCAN": 306.91, "RPBE": 306.91, "PBEsol": 306.92}, "shifts": [{"from": "the substrate's own line", "eV": {"r²SCAN": -0.31, "RPBE": -0.31, "PBEsol": -0.3}, "initial-state_part_in_r²SCAN_eV": -0.38, "final-state_part_in_r²SCAN_eV": 0.07}], "in_r²SCAN": {"bader_charge_without_and_with_the_hole_e": [0.09, -0.04], "range_of_the_like_atoms'_initial-state_shifts_from_this_one_eV": [-0.07, 0.05], "correction_for_the_hole's_images_already_included_eV": 0.0}}, {"line": "Rh 3d5/2", "atom": "Rh9", "which_is": "surface Rh bonded to 9 Rh, and to W of the species", "atoms_like_it_with_itself": 1, "bond_lengths_ang": {"Rh": "2.61 to 2.79", "species W": [2.33]}, "height_over_the_clean_face's_outermost_heavy_atom_ang": 0.1, "binding_energy_eV": {"r²SCAN": 307.48, "RPBE": 307.42, "PBEsol": 307.38}, "shifts": [{"from": "the substrate's own line", "eV": {"r²SCAN": 0.26, "RPBE": 0.2, "PBEsol": 0.16}, "initial-state_part_in_r²SCAN_eV": -0.07, "final-state_part_in_r²SCAN_eV": 0.33}], "in_r²SCAN": {"bader_charge_without_and_with_the_hole_e": [-0.26, -0.35], "correction_for_the_hole's_images_already_included_eV": 0.0}}], "agreement_of_the_functionals": {"shifts_whose_sign_they_agree_on": 9, "shifts_whose_sign_they_disagree_on": 0, "their_mean_span": "0.18 eV, or 10% of the shifts' mean size"}, "clean_face's_top_atoms'_binding_energies_in_r²SCAN_eV": ["Rh bonded to 9 Rh, 0.0 Å deep: 306.79", "Rh bonded to 12 Rh, 2.2 Å deep: 307.41"], "structure": {"about": "In Å, with z along the outward normal. The atoms with lines are numbered, and the rest of the species and the slab's nearest atoms follow.", "cell_ang": [[10.714, 0.0, 0.0], [-5.357, 9.279, 0.0], [0.0, 0.0, 21.0]], "atoms": ["W1 0.00 0.00 0.00", "Cl2 -1.81 -3.89 -0.22", "O3 -1.52 -0.83 0.15", "Cl4 -0.32 2.28 0.48", "Cl5 1.46 -0.47 1.67", "Rh6 -0.42 1.66 -1.93", "Rh7 -1.80 -0.74 -2.03", "Rh8 -3.15 -3.04 -2.06", "Rh9 0.97 -0.76 -1.98", "Cl -4.48 0.83 -0.22", "Rh -1.77 -5.40 -2.06", "Rh -5.82 1.61 -2.06", "Rh -4.47 -0.76 -2.06", "Rh -3.10 1.63 -2.07", "Rh -0.39 -3.06 -2.07", "Rh -4.43 -2.26 -4.20", "Rh 3.57 -0.75 -2.08", "Rh 0.89 3.93 -2.11", "Rh 2.27 -3.04 -2.09", "Rh -5.80 -3.04 -2.10", "Rh -3.09 0.04 -4.22", "Rh -1.78 3.95 -2.10", "Rh -1.76 -2.26 -4.23", "Rh -3.11 -4.60 -4.25", "Rh 2.27 1.59 -2.09", "Rh -0.43 0.07 -4.20", "Rh 0.89 -2.28 -4.23", "Rh 2.24 0.05 -4.25", "Rh -1.78 2.35 -4.21", "Rh 0.92 2.36 -4.24"]}, "run_times": ["the ground state of a slab in VASP, in PBEsol and then RPBE and then r²SCAN (70 atoms): 3,793 s on 16 vCPUs (Intel Xeon).", "a core hole of a slab in VASP, in PBEsol and then RPBE and then r²SCAN, 9 runs (70 atoms): 2,031 to 4,185 s each on 16 vCPUs (AMD EPYC, Intel Xeon)."]}